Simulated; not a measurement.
{"formula": "MoIr3", "space_group": "P6_3/mmc", "property": "electric field gradients and quadrupole couplings", "method": {"name": "r²SCAN", "program": "dft", "known_error": "These runs use's own PAW data, which differ from the ground state's."}, "notes": ["The gradients are for atoms at rest. Vzz is the tensor's principal value of largest size. A coupling is the size of eQVzz/h, for the isotope's tabulated quadrupole moment Q (Stone, IAEA, INDC(NDS)-0833, 2021).", "Spin–orbit coupling is left out, which can move the gradients at and beside Ir. In our tests it moved some heavy elements' by next to nothing, and Bi's in Bi₂Se₃ by over half."], "caution": "Some of these results are doubtful; see the notes after them.", "structure": {"cell": {"a": 5.502, "c": 4.387}, "sites": [["Mo", "2c", "1/3", "2/3", 0.25], ["Ir", "6h", 0.8336, 0.6672, 0.25]], "relaxed_in": "r²SCAN", "starting_structure": "a measured one from the Crystallography Open Database"}, "values": {"sites": {"Mo": {"Vzz_1e21_V_per_m2": -2.01, "asymmetry": 0.0, "isotope": "95Mo", "quadrupole_coupling_size_MHz": 1.07, "highest_NQR_line_MHz": 0.321}, "Ir": {"Vzz_1e21_V_per_m2": -3.81, "asymmetry": 0.36, "Vzz_axis": "along c", "isotope": "191Ir", "quadrupole_coupling_size_MHz": 75.2, "highest_NQR_line_MHz": 38.4}}}, "ground_state": {"method": "r²SCAN", "program": "dft", "energy_above_hull_meV_per_atom": 0, "magnetic_order": "none"}, "notes_on_the_results": {"notes": ["By Löwdin's projections in the DFT code, Ir's d orbitals hold 7.85 electrons, and dxy + dx²−y² − (dxz + dyz)/2 − dz² is +0.03, with z along the axis of Vzz. These counts move charge from anions to cations, so they compare only between sites with like neighbours, and to about 0.03 electron. A positive imbalance makes Vzz more positive, but uneven p orbitals, which aren't counted, often outweigh it.", "The gradient at Ir is less sure than the known error says.", "At Mo, a coarser mesh of k-points may change the gradient by up to a quarter, or by 0.04 × 10²¹ V/m² where it is small."]}, "run_times": {"this_property": ["r²SCAN single point with electric field gradients (8 atoms, 4,275 k-points): 40 s on 4 vCPUs (Intel Xeon).", "r²SCAN single point with electric field gradients on a coarser k-mesh as a check (8 atoms, 2,160 k-points): 31 s on 4 vCPUs (Intel Xeon).", "r²SCAN single point (8 atoms, 891 k-points): 9 s on 4 vCPUs (AMD EPYC).", "Together these used 5.3 vCPU-minutes."]}}